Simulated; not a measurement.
{"formula": "Li2VO2F2", "space_group": "Cm", "property": "relaxed structure and formation energy", "method": {"name": "r²SCAN+U (U = 1 eV on V)", "program": "dft", "known_error": "On oxides and halides with a U in our tests, it missed measured formation enthalpies by 0.03 eV per atom and volumes by 1% on average. Its competing phases and elements may have used any of our builds. Put on one zero, their energies agreed within 0.13 meV per atom in nine of ten, but about one magnetic run in fifty ended in another state."}, "notes": ["A learned potential took the relaxation's first steps, and DFT finished it. No distortion of lower symmetry was looked for, except any that an order of spins or orbitals brings, so the crystal may be unstable against one.", "The hull is built from a list of measured and predicted phases of these elements, in the same method. Most of those were relaxed by a learned potential and then loosely by DFT, which in a few left the potential's cell as it was.", "The energies of the metals with a U, and of O₂, F₂ and Cl₂, each have a shift that is fitted to measured formation enthalpies.", "In our tests on fluorides of Cr and Co, the method favoured the metal's higher valence by about 0.2 eV per metal atom, which bears on the energy above the hull.", "A label such as Li1 counts that element's sites, in the structure's order.", "The formation energy is relative to bcc Li, V's fitted energy, O₂'s fitted energy and F₂'s fitted energy.", "The relaxed crystal is itself among the listed phases, one from the Materials Project.", "In our tests on oxides, the gap in r²SCAN with a U missed measured ones by 0.5 eV on average, and was about as often too wide as too narrow.", "r²SCAN+U can choose the wrong magnetic order, or give one to a crystal that really has none.", "With a U, an order of the d orbitals can distort a crystal far more than it really does."], "caution": "Some of these results are doubtful; see the notes after them.", "structure": {"cell": {"a": 9.983, "b": 5.735, "c": 5.831, "beta": 124.45}, "sites": [["Li", "2a", 0, 0, 0], ["Li", "2a", 0.3594, 0, 0.5981], ["Li", "4b", 0.1178, 0.2387, 0.5962], ["V", "2a", 0.3685, 0, 0.1143], ["V", "2a", 0.7399, 0, 0.2216], ["O", "2a", 0.6157, 0, 0.3401], ["O", "2a", 0.6261, 0, 0.8791], ["O", "4b", 0.364, 0.2477, 0.3365], ["F", "2a", 0.1267, 0, 0.8531], ["F", "2a", 0.1286, 0, 0.3827], ["F", "4b", 0.3636, 0.2296, 0.859]], "relaxed_in": "r²SCAN+U (U = 1 eV on V)", "before_relaxation": {"source": "a calculated one from the Materials Project", "space_group": "R3m", "cell": {"a": 5.859, "c": 14.769}, "sites": [["Li", "3a", 0, 0, 0], ["Li", "9b", 0.1603, 0.8397, 0.1979], ["V", "3a", 0, 0, 0.3698], ["V", "3a", 0, 0, 0.7402], ["O", "3a", 0, 0, 0.6263], ["O", "9b", 0.1661, 0.8339, 0.4451], ["F", "3a", 0, 0, 0.1273], ["F", "9b", 0.1786, 0.8214, 0.9519]]}}, "values": {"formation_energy_eV_per_atom": -2.843, "energy_above_hull_meV_per_atom": 31, "band_gap_eV": 1.33, "gap_is_direct": false, "least_direct_gap_eV": 1.38, "density_g_per_cm3": 3.25, "volume_Å3_per_atom": 9.83, "magnetic_order": "ferromagnetic", "kind_of_order_is_decided_in_this_method": false, "net_moment_μB_per_formula_unit": 1.0, "dimensions_of_bonding": 3, "is_polar": true, "nearest_neighbours_Å": {"V–O": 1.65, "Li–F": 1.84}, "neighbours": {"Li1": "4 F (1 at 1.84, 1 at 1.89 and 2 at 1.92 Å) [LiF₄ tetrahedron]", "Li2 and Li3": "3 F at 1.89 to 2.03 Å and 3 O at 2.09 to 2.20 Å [LiF₃O₃ octahedron, angles 83 to 96°]", "V1": "3 O (2 at 1.94 and 1 at 2.04 Å) and 3 F (2 at 1.97 and 1 at 2.00 Å) [VO₃F₃ octahedron, angles 84 to 94°]", "V2": "4 O (1 at 1.65, 1 at 1.73 and 2 at 1.77 Å) [VO₄ tetrahedron]", "O1": "2 V at 1.73 and 2.04 Å and 2 Li at 2.11 Å", "O2": "1 V at 1.65 Å and 3 Li at 2.20 Å", "O3": "2 V at 1.77 and 1.94 Å and 2 Li at 2.09 and 2.10 Å", "F1 and F3": "3 Li at 1.89 to 2.03 Å and 1 V at 1.97 to 2.00 Å", "F2": "4 Li (1 at 1.84, 2 at 1.89 and 1 at 1.90 Å)"}, "shortest_distances_of_other_pairs_Å": {"Li–Li": 2.74, "Li–V": 2.87, "V–V": 3.34}, "lowest_mixture_of_other_formulas": [{"formula": "LiF", "space_group": "Fm-3m", "share_of_atoms": 0.571, "formation_energy_eV_per_atom": -3.182, "structure_is_from": "the Materials Project"}, {"formula": "VO2", "space_group": "P2_1/c", "share_of_atoms": 0.429, "formation_energy_eV_per_atom": -2.465, "structure_is_from": "our own calculations"}], "energy_above_that_mixture_meV_per_atom": 31}, "notes_on_the_results": {"notes": ["Another state ties with parallel spins, which are shown by convention.", "The crystal's structure is within 0.1 Å of space group R3m.", "The crystal's relaxation began in space group R3m with 14 atoms in the primitive cell, and didn't keep that symmetry.", "Through its 4 F, Li1 shares corners with 9 Li (Li–F–Li 122 to 126°) and 3 V. Through their 3 O and 3 F, Li2 and Li3 each share edges with 4 Li and 2 V, and corners with 3 Li (Li–F–Li 122 to 126°) and 3 V. Through its 3 O and 3 F, V1 shares edges with 6 Li, and corners with 3 Li and 3 V (V–O–V 128 to 129°). Through its 4 O, V2 shares corners with 9 Li and 3 V (V–O–V 128 to 129°).", "Learned potentials relaxed some other structures of this formula and put them higher, and DFT didn't calculate them, so one may still be lower. The nearest are in space groups C2/c and Imma, and are estimated to lie about 40 and 45 meV per atom higher.", "The magnetic order is undecided, since the lowest states are too close to rank with confidence.", "The gap depends on the order: in r²SCAN+U and on the same k-points, another state, with opposed spins and no net moment, has a gap that is 0.09 eV wider.", "Occupations of the d shells' natural orbitals, out of 1 for each spin, with U = 1 eV on V: V1, majority 0.97 × 2, 0.25, 0.20, 0.15 and minority 0.21, 0.19, 0.10, 0.08, 0.07; V2, majority 0.37, 0.35, 0.34, 0.31 × 2 and minority 0.36, 0.33, 0.32, 0.27 × 2.", "The electrons with a U may settle in several states, and this is the lowest that a search found in this cell. The orbitals with a U have less symmetry than the starting structure, and the atoms were free to follow.", "The band gap is indirect, from the zone-boundary point k = (1, 0, 0) to Γ. Both edges of the gap belong to the majority spin. The least direct gap within one spin lies at the zone-boundary point k = (1, 0, 0). Here k is in the reciprocal axes of the conventional cell."]}, "run_times": {"relaxation_and_ground_state": ["The learned potential PET-OMat, first guess at the structure, which DFT may not use (14 atoms): 9 s on 4 vCPUs (AMD EPYC).", "r²SCAN+U single point (14 atoms, 4×4×4 k-mesh, spin-polarised): 42 s on 4 vCPUs (Intel Xeon).", "r²SCAN+U search for the lowest filling of the orbitals, 3 runs (14 atoms, 16 k-points, spin-polarised, light settings): 25 to 67 s each on 4 vCPUs (Intel Xeon), summing to 2.4 min.", "r²SCAN+U single point, 17 runs: from 7 s (14 atoms, 48 k-points, light settings) to 56 s (28 atoms, 24 k-points, spin-polarised, light settings) on 4 vCPUs, summing to 7.2 min.", "r²SCAN+U single point, 3 runs (spin-polarised, light settings): from 19 s (28 atoms, 24 k-points) to 49 s (56 atoms, 12 k-points) on 16 vCPUs (Intel Xeon), summing to 91 s.", "r²SCAN+U relaxation (14 atoms, 4×4×4 k-mesh, spin-polarised, 16 steps): 1.9 min on 4 vCPUs (Intel Xeon).", "r²SCAN+U relaxation, 5 runs (spin-polarised): from 10 s (14 atoms, 4×4×4 k-mesh, 8 steps) to 60 s (28 atoms, 160 k-points, 2 steps) on 16 vCPUs, summing to 2.9 min.", "r²SCAN+U single point with band energies, 2 runs (14 atoms, 320 k-points, spin-polarised): 19 s (bands at 134 k-points) and 33 s (bands at 32 k-points) on 16 vCPUs.", "Together these used 2.2 vCPU-hours."]}}